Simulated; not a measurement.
{"molecule": "RuMe(CO)", "what": "How carbonyl(methyl)ruthenium ionises, takes up an electron and breaks into ions, in the gas", "formula": "C2H3ORu", "ligands": {"Me": "methyl", "CO": "carbonyl"}, "about": "Each species is calculated as one molecule in vacuum, in its lowest form found. Molecules are chosen to fill series, and some have never been made.", "series": ["The ions of MMe(CO), in the gas", "The ions of Ru(CO)X, in the gas", "The ions of RuMe(CO)ₙ, in the gas", "Ions by the loss of Me from MMe(CO), in the gas", "Ions by the loss of X from Ru(CO)X, in the gas", "Ions by the loss of Me from RuMe(CO)ₙ, in the gas", "Ions by the loss of CO from MMe(CO), in the gas", "Ions by the loss of CO from Ru(CO)X, in the gas"], "method": {"program": "PySCF 2.15.1, with density fitting. Our own code converges most of its orbitals, by direct minimisation, moves the atoms, and does some of its sums in a faster order.", "structures": "Relaxed in ωB97X-D3(BJ) and def2-TZVP (def2-SVP on C and H past 12 atoms), with core potentials beyond Kr, and with diffuse s and p functions for an anion. Differences of its forces gave the harmonic vibrations. Hirshfeld's charges and spins rest on spherical, spin-restricted Hartree–Fock atoms in their ground configurations, with fractional fillings.", "search": "A neutral's shapes, conformers and spins were searched with the learned potential OrbMol-v2, and then with DFT. Each ion was relaxed in its likely spins, first in def2-SVP, from the neutral's structure, from forms that the potential proposed and, with up to 8 atoms, from stretched and bent ones. It's the lowest form that any start reached, even if its bonds changed. Other isomers weren't searched for, and may lie lower.", "energies": "Differences of single points on those structures, with all electrons and scalar relativity (X2C), in x2c-TZVPPall with diffuse s, p and d functions (on H, x2c-TZVPall with a diffuse s). Each electronic state is the lowest found in ωB97X-D3(BJ), and the other methods start from it. Open shells are unrestricted, and so is a singlet where that was found to lower it. The main method is ωB97M-V, whose VV10 term is added after convergence, and B2GP-PLYP is a double hybrid. Each species has the spin that is lowest in ωB97M-V, unless all three other functionals put another lower. PBE0, and r²SCAN more so, tend to spread a hole or an extra electron too widely, which makes such ions too stable. An anion counts only if it holds its electron, in ωB97M-V and at its own structure, since the energy of one that doesn't depends on the basis.", "CCSD(T)": "On BHandHLYP's determinant of the same state, in x2c-QZVPPall with diffuse s to f functions (on H, x2c-TZVPPall with diffuse s and p). The empty orbitals are cut to the natural ones with fillings over about 10⁻⁴, and MP2 adds the rest. The valence is correlated, with the outer core of groups 1 to 12 and the filled d shell of groups 13 and 14. It isn't extrapolated to a complete basis.", "shared_terms": "Every method's value includes the same spin–orbit shift, from two-component X2C with Boettger's screening, in a split-valence basis, with 30% exact and 70% non-collinear Slater exchange, whose spin part is scaled where a transition metal's spin would otherwise change. In tests that scaling itself lowered a state by up to 0.14 eV (2% of an ionisation energy), and which states had it isn't recorded. The shift can also miss much of a degenerate level's lowering, which matters most in small radicals of heavy metals. Adiabatic values and thresholds are for 0 K, with the same unscaled zero-point energies. Vertical ones have none. An affinity is positive where the anion lies below the neutral.", "neutrals_whose_search_was_refined_in_PBE0-D3(BJ)_in_dft": ["CH3", "CO"]}, "checks_against_measurements": ["On 24 measured vertical ionisation energies of transition metals' compounds (d⁰ and d¹⁰ halides and oxides, metallocenes and two carbonyls), ωB97M-V is off by a mean of 0.22 eV (2.3%), which passes the limit of 5% that was set beforehand, as do its trends. It had no case like this one, so this counts as unchecked.", "On 23 measured adiabatic ionisation energies of transition metals' compounds (small oxides, carbonyls, Cp compounds and three monofluorides), ωB97M-V is off by a mean of 0.22 eV (2.9%), which passes the limit of 5% that was set beforehand, as do its trends. It had no case like this one, so this counts as unchecked.", "On 36 measured adiabatic electron affinities of transition metals' compounds (mostly oxides and carbonyls, with only two halides), ωB97M-V is off by a mean of 0.20 eV (9.8%), which passes the limit of 12% that was set beforehand, as do its trends. It had no case like this one, so this counts as unchecked.", "On 14 measured vertical detachment energies (two thirds of them of metal halides' closed-shell anions), ωB97M-V is off by a mean of 0.13 eV (2.7%), but that is too few to judge. It gave no value for 1 more. Its mean signed error is -2.0%, and its largest is 0.22 eV. Its differences between related molecules are 17% off, and 5 of the 5 that are clearly not zero have the right sign. The other methods' mean errors are PBE0-D3(BJ) 11.1% on 14, r²SCAN-D4 15.0% on 14, B2GP-PLYP-D3(BJ) 5.4% on 14, CCSD(T) 1.2% on 14.", "On 16 measured thresholds of dissociative ionisation (of halomethanes, three hydrides and three carbonyls), ωB97M-V is off by a mean of 0.25 eV (2.1%), which passes the limit of 3% that was set beforehand, as do its trends. It had no case like this one, so this counts as unchecked.", "Vertical affinities and the other thresholds have no check of their own."], "check_of_the_search": "120 of these molecules, of up to 25 atoms, were drawn at random and calculated again from other starts, with twice the search. Of 63 main-group ones, 59 kept their ionisation energies and adiabatic affinity within 0.05 eV (about 0.5% of an ionisation energy), and in 1 a value changed by over 0.2 eV or only one search found the ion. Of 57 with a transition metal, 54 kept their ionisation energies and adiabatic affinity within 0.05 eV (about 0.5% of an ionisation energy), and in none a value changed by over 0.2 eV or only one search found the ion.", "check_in_a_second_code": "Psi4 1.11 repeated ωB97M-V's single points for 56 small molecules drawn at random, from its own first guess and with no search for the electronic state. Of 99 adiabatic ionisation energies and affinities, 88 agree within 0.02 eV (about 0.2% of an ionisation energy, or 1% of an affinity), and 9 differ by over 0.1 eV. In 8 of those Psi4's total energies are the higher, as they would be if it stopped in a higher state. The median difference is 0.3 meV. ", "doubts": ["Some of these results are doubtful; see the notes after them."], "ionisation": {"vertical_ionisation_energy": {"eV": {"ωB97M-V": 7.59, "PBE0-D3(BJ)": 7.6, "r²SCAN-D4": 7.62, "B2GP-PLYP-D3(BJ)": 7.75, "CCSD(T)": 7.66}, "agreement": "They agree on its sign, and span 0.16 eV (2% of ωB97M-V's).", "of_which_eV": {"spin–orbit": 0.01}}, "adiabatic_ionisation_energy": {"eV": {"ωB97M-V": 7.4, "PBE0-D3(BJ)": 7.48, "r²SCAN-D4": 7.56, "B2GP-PLYP-D3(BJ)": 7.64, "CCSD(T)": 7.55}, "agreement": "They agree on its sign, and span 0.24 eV (3% of ωB97M-V's).", "of_which_eV": {"zero-point": 0.0, "spin–orbit": 0.01}}, "the_ion's_relaxation_from_the_neutral's_structure_in_ωB97M-V_eV": -0.19, "the_orbital_that_is_emptied_in_ωB97M-V": {"percent_on": {"Ru 4d": 96}, "rms_radius_Å": 1.1, "without_that_electron_it_is_a": "triplet"}}, "attachment": {"vertical_electron_affinity": {"eV": {"ωB97M-V": 0.74, "PBE0-D3(BJ)": 0.8, "r²SCAN-D4": 0.95, "B2GP-PLYP-D3(BJ)": 1.29, "CCSD(T)": 1.18}, "agreement": "They agree on its sign, and span 0.55 eV (74% of ωB97M-V's).", "of_which_eV": {"spin–orbit": -0.01}}, "adiabatic_electron_affinity": {"eV": {"ωB97M-V": 1.13, "PBE0-D3(BJ)": 1.15, "r²SCAN-D4": 1.15, "B2GP-PLYP-D3(BJ)": 1.22, "CCSD(T)": 1.26}, "agreement": "They agree on its sign, and span 0.13 eV (12% of ωB97M-V's).", "of_which_eV": {"zero-point": 0.07, "spin–orbit": -0.01}}, "anion's_vertical_detachment_energy": {"eV": {"ωB97M-V": 1.93, "PBE0-D3(BJ)": 1.89, "r²SCAN-D4": 1.99, "B2GP-PLYP-D3(BJ)": 2.1, "CCSD(T)": 1.97}, "agreement": "They agree on its sign, and span 0.21 eV (11% of ωB97M-V's).", "of_which_eV": {"spin–orbit": 0.0}}, "the_ion's_relaxation_from_the_neutral's_structure_in_ωB97M-V_eV": -0.31, "the_extra_electron's_orbital_in_the_relaxed_anion_in_ωB97M-V": {"percent_on": {"Ru 4d": 100}, "rms_radius_Å": 1.1, "without_that_electron_it_is_a": "quartet"}}, "breaking": {"a_threshold_is": "The least energy that an electron has to bring, for two parts at rest in their lowest forms. An ion can appear later than that, since no barrier or rate of breaking is calculated, and attachment happens only at the molecule's resonances, which aren't calculated either. A negative threshold means that the step gives out energy. To break a bond into neutrals or an ion pair, an electron usually has to excite the molecule first, which can take several eV more than the energy given. Only the breaks that are listed were calculated, and another, such as one within a ligand or the loss of H2 or HX, may need less.", "breaks": [{"parts": [{"species": "Ru(CO)", "name": "carbonylruthenium", "spins": {"Ru(CO)": "triplet", "Ru(CO)⁺": "quartet", "Ru(CO)⁻": "doublet"}, "in_ωB97M-V_eV": {"adiabatic ionisation energy": 7.4, "adiabatic electron affinity": 0.92}}, {"species": "CH3", "name": "methyl radical", "spins": {"CH3": "doublet", "CH3⁺": "singlet", "CH3⁻": "singlet"}, "in_ωB97M-V_eV": {"adiabatic ionisation energy": 9.74, "adiabatic electron affinity": 0.05}}], "thresholds": [{"bond dissociation energy at 0 K": "RuMe(CO) → Ru(CO) + CH3", "eV": {"ωB97M-V": 2.28, "PBE0-D3(BJ)": 2.28, "r²SCAN-D4": 2.26, "B2GP-PLYP-D3(BJ)": 2.32, "CCSD(T)": 2.38}, "agreement": "They agree on its sign, and span 0.12 eV (5% of ωB97M-V's).", "of_which_eV": {"zero-point": -0.16, "spin–orbit": -0.01}}, {"dissociative ionisation": "e⁻ + RuMe(CO) → Ru(CO)⁺ + CH3 + 2 e⁻", "eV": {"ωB97M-V": 9.68, "PBE0-D3(BJ)": 9.87, "r²SCAN-D4": 10.06, "B2GP-PLYP-D3(BJ)": 10.0, "CCSD(T)": 9.91}, "agreement": "They agree on its sign, and span 0.38 eV (4% of ωB97M-V's).", "of_which_eV": {"zero-point": -0.16, "spin–orbit": 0.01}, "dissociation_energy_of_RuMe(CO)⁺_into_these_in_ωB97M-V_eV": 2.28}, {"dissociative ionisation": "e⁻ + RuMe(CO) → Ru(CO) + CH3⁺ + 2 e⁻", "eV": {"ωB97M-V": 12.02, "PBE0-D3(BJ)": 12.27, "r²SCAN-D4": 12.41, "B2GP-PLYP-D3(BJ)": 12.09, "CCSD(T)": 12.19}, "agreement": "They agree on its sign, and span 0.39 eV (3% of ωB97M-V's).", "of_which_eV": {"zero-point": -0.12, "spin–orbit": -0.01}, "dissociation_energy_of_RuMe(CO)⁺_into_these_in_ωB97M-V_eV": 4.62}, {"dissociative attachment": "e⁻ + RuMe(CO) → Ru(CO)⁻ + CH3", "eV": {"ωB97M-V": 1.37, "PBE0-D3(BJ)": 1.25, "r²SCAN-D4": 1.06, "B2GP-PLYP-D3(BJ)": 1.25, "CCSD(T)": 1.05}, "agreement": "They agree on its sign, and span 0.32 eV (23% of ωB97M-V's).", "of_which_eV": {"zero-point": -0.17, "spin–orbit": -0.02}, "dissociation_energy_of_RuMe(CO)⁻_into_these_in_ωB97M-V_eV": 2.49}, {"dissociative attachment": "e⁻ + RuMe(CO) → Ru(CO) + CH3⁻", "eV": {"ωB97M-V": 2.23, "PBE0-D3(BJ)": 2.35, "r²SCAN-D4": 2.39, "B2GP-PLYP-D3(BJ)": 2.37, "CCSD(T)": 2.33}, "agreement": "They agree on its sign, and span 0.16 eV (7% of ωB97M-V's).", "of_which_eV": {"zero-point": -0.19, "spin–orbit": -0.01}, "dissociation_energy_of_RuMe(CO)⁻_into_these_in_ωB97M-V_eV": 3.36}, {"ion pair": "e⁻ + RuMe(CO) → Ru(CO)⁺ + CH3⁻ + e⁻", "eV": {"ωB97M-V": 9.63, "PBE0-D3(BJ)": 9.94, "r²SCAN-D4": 10.19, "B2GP-PLYP-D3(BJ)": 10.05, "CCSD(T)": 9.86}, "agreement": "They agree on its sign, and span 0.56 eV (6% of ωB97M-V's).", "of_which_eV": {"zero-point": -0.19, "spin–orbit": 0.01}}]}, {"parts": [{"species": "RuMe", "name": "methylruthenium", "spins": {"RuMe": "quartet", "RuMe⁺": "quintet", "RuMe⁻": "triplet"}, "in_ωB97M-V_eV": {"adiabatic ionisation energy": 7.51, "adiabatic electron affinity": 0.7}}, {"species": "CO", "name": "carbon monoxide", "spins": {"CO": "singlet", "CO⁺": "doublet"}, "in_ωB97M-V_eV": {"adiabatic ionisation energy": 14.21}, "notes": ["No form of CO⁻ was found that holds its electron and lies less than 1 eV above CO, in ωB97X-D3(BJ) and without zero-point energy."]}], "thresholds": [{"bond dissociation energy at 0 K": "RuMe(CO) → RuMe + CO", "eV": {"ωB97M-V": 1.84, "PBE0-D3(BJ)": 2.17, "r²SCAN-D4": 2.45, "B2GP-PLYP-D3(BJ)": 2.27, "CCSD(T)": 2.07}, "agreement": "They agree on its sign, and span 0.61 eV (33% of ωB97M-V's).", "of_which_eV": {"zero-point": -0.12, "spin–orbit": -0.02}}, {"dissociative ionisation": "e⁻ + RuMe(CO) → RuMe⁺ + CO + 2 e⁻", "eV": {"ωB97M-V": 9.35, "PBE0-D3(BJ)": 9.63, "r²SCAN-D4": 9.91, "B2GP-PLYP-D3(BJ)": 9.71, "CCSD(T)": 9.49}, "agreement": "They agree on its sign, and span 0.56 eV (6% of ωB97M-V's).", "of_which_eV": {"zero-point": -0.11, "spin–orbit": -0.02}, "dissociation_energy_of_RuMe(CO)⁺_into_these_in_ωB97M-V_eV": 1.95}, {"dissociative ionisation": "e⁻ + RuMe(CO) → RuMe + CO⁺ + 2 e⁻", "eV": {"ωB97M-V": 16.06, "PBE0-D3(BJ)": 16.15, "r²SCAN-D4": 16.29, "B2GP-PLYP-D3(BJ)": 16.3, "CCSD(T)": 16.07}, "agreement": "They agree on its sign, and span 0.24 eV (1% of ωB97M-V's).", "of_which_eV": {"zero-point": -0.11, "spin–orbit": -0.02}, "dissociation_energy_of_RuMe(CO)⁺_into_these_in_ωB97M-V_eV": 8.66}, {"dissociative attachment": "e⁻ + RuMe(CO) → RuMe⁻ + CO", "eV": {"ωB97M-V": 1.15, "PBE0-D3(BJ)": 1.52, "r²SCAN-D4": 1.68, "B2GP-PLYP-D3(BJ)": 1.68, "CCSD(T)": 1.24}, "agreement": "They agree on its sign, and span 0.53 eV (46% of ωB97M-V's).", "of_which_eV": {"zero-point": -0.14, "spin–orbit": -0.02}, "dissociation_energy_of_RuMe(CO)⁻_into_these_in_ωB97M-V_eV": 2.27}, {"ion pair": "e⁻ + RuMe(CO) → RuMe⁻ + CO⁺ + e⁻", "eV": {"ωB97M-V": 15.36, "PBE0-D3(BJ)": 15.5, "r²SCAN-D4": 15.51, "B2GP-PLYP-D3(BJ)": 15.71, "CCSD(T)": 15.23}, "agreement": "They agree on its sign, and span 0.48 eV (3% of ωB97M-V's).", "of_which_eV": {"zero-point": -0.13, "spin–orbit": -0.02}}]}], "notes": ["In ωB97M-V the lowest dissociative ionisation here is e⁻ + RuMe(CO) → RuMe⁺ + CO + 2 e⁻, at 9.35 eV. It's the lowest in the other methods too.", "In ωB97M-V the lowest dissociative attachment here is e⁻ + RuMe(CO) → RuMe⁻ + CO, at 1.15 eV. Another is lower in PBE0-D3(BJ), r²SCAN-D4, B2GP-PLYP-D3(BJ) and CCSD(T)."]}, "structures": [{"species": "RuMe(CO)", "spin": "doublet", "⟨S²⟩_in_ωB97M-V": 0.75, "spins_relaxed": ["doublet", "quartet"], "starts_relaxed": {"by the learned potential": 46, "by DFT": 10}, "in_ωB97X-D3(BJ)": {"parts": [{"part": "Ru", "count": 1, "Hirshfeld_charge_e": 0.34, "Hirshfeld_spin": 1.0}, {"part": "Me", "count": 1, "distances_Å": {"Ru–C": 2.015}, "Hirshfeld_charge_e": -0.18, "Hirshfeld_spin": 0.0}, {"part": "CO", "count": 1, "distances_Å": {"Ru–C": 1.787}, "Hirshfeld_charge_e": -0.16, "Hirshfeld_spin": 0.0}], "angles_degrees": {"C–Ru–C": [94]}, "zero_point_energy_eV": 1.18, "harmonic_wavenumbers_cm⁻¹": "107 119 422 470 566 578 665 765 1263 1433 1473 2052 2944 3074 3107", "atoms_Å": "Ru 0.000 0.000 0.000; C -0.197 1.987 -0.266; H -0.164 2.309 -1.312; H 0.511 2.594 0.306; H -1.214 2.194 0.122; C 1.654 -0.053 -0.674; O 2.719 -0.026 -1.118"}}, {"species": "RuMe(CO)⁺", "spin": "triplet", "⟨S²⟩_in_ωB97M-V": 2.01, "spins_relaxed": ["singlet", "triplet", "quintet"], "electronic_energies_of_other_low_spins_over_this_one_eV": {"singlet": {"ωB97M-V": 0.34, "PBE0-D3(BJ)": 0.36, "r²SCAN-D4": 0.32, "B2GP-PLYP-D3(BJ)": 0.36, "note": "This is a mixture of spins (⟨S²⟩ is 0.96 in ωB97M-V), so the pure singlet's gap may differ much. It's probably about twice as large."}}, "starts_relaxed": {"by the learned potential": 64, "by DFT": 14}, "in_ωB97X-D3(BJ)": {"parts": [{"part": "Ru", "count": 1, "Hirshfeld_charge_e": 0.78, "Hirshfeld_spin": 1.94}, {"part": "Me", "count": 1, "distances_Å": {"Ru–C": 1.99}, "Hirshfeld_charge_e": 0.09, "Hirshfeld_spin": 0.06}, {"part": "CO", "count": 1, "distances_Å": {"Ru–C": 1.878}, "Hirshfeld_charge_e": 0.13, "Hirshfeld_spin": 0.0}], "angles_degrees": {"C–Ru–C": [93]}, "zero_point_energy_eV": 1.184, "harmonic_wavenumbers_cm⁻¹": "44 128 378 436 466 586 654 770 1264 1403 1428 2239 3013 3128 3158", "atoms_Å": "Ru 0.000 0.000 0.000; C -0.290 1.949 -0.279; H -0.255 2.176 -1.348; H 0.462 2.539 0.249; H -1.296 2.112 0.134; C 1.744 0.076 -0.692; O 2.785 0.167 -1.111"}}, {"species": "RuMe(CO)⁻", "spin": "triplet", "⟨S²⟩_in_ωB97M-V": 2.02, "spins_relaxed": ["singlet", "triplet", "quintet"], "electronic_energies_of_other_low_spins_over_this_one_eV": {"singlet": {"ωB97M-V": 0.26, "PBE0-D3(BJ)": 0.2, "r²SCAN-D4": 0.03, "B2GP-PLYP-D3(BJ)": -0.23}}, "starts_relaxed": {"by the learned potential": 42, "by DFT": 14}, "in_ωB97X-D3(BJ)": {"parts": [{"part": "Ru", "count": 1, "Hirshfeld_charge_e": 0.0, "Hirshfeld_spin": 1.99}, {"part": "Me", "count": 1, "distances_Å": {"Ru–C": 2.208}, "Hirshfeld_charge_e": -0.5, "Hirshfeld_spin": 0.05}, {"part": "CO", "count": 1, "distances_Å": {"Ru–C": 1.827}, "Hirshfeld_charge_e": -0.5, "Hirshfeld_spin": -0.04}], "angles_degrees": {"C–Ru–C": [178]}, "zero_point_energy_eV": 1.108, "harmonic_wavenumbers_cm⁻¹": "24i 70 392 398 424 551 561 586 1134 1448 1450 1887 2955 3006 3008", "atoms_Å": "Ru 0.000 0.000 0.000; C 0.703 1.891 -0.897; H 1.560 1.744 -1.576; H -0.080 2.387 -1.496; H 1.030 2.632 -0.148; C -0.609 -1.580 0.685; O -1.011 -2.606 1.109"}}], "notes_on_the_results": {"doubts": ["ωB97M-V is 0.44 eV from CCSD(T) for the vertical electron affinity, so the main value is unsure.", "CCSD(T) is unsure, since its triples move it by 0.67 eV for e⁻ + RuMe(CO) → RuMe⁺ + CO + 2 e⁻ (and over 0.6 eV for 1 more threshold).", "The methods disagree on the spin of RuMe(CO)⁻: the singlet is lower in B2GP-PLYP-D3(BJ), by up to 0.23 eV. The relaxed RuMe(CO)⁻ is taken as the triplet in every method.", "In the reference determinant of CCSD(T), Ru(CO)⁻ is a mixture of spins (⟨S²⟩ is 1.14, against 0.75 for a pure doublet), which makes CCSD(T) and B2GP-PLYP-D3(BJ) less sure.", "The triplet of RuMe⁺ lies too close to its quintet to be sure of its spin.", "In ωB97M-V, RuMe⁻ is a mixture of spins (⟨S²⟩ is 2.24, against 2.00 for a pure triplet), and no energy is corrected for that.", "In B2GP-PLYP-D3(BJ) the vertical affinity is above the adiabatic one, by up to 0.15 eV in electronic energy, which a method's own lowest structures and states couldn't give. These are single points on ωB97X-D3(BJ)'s, so at least one of the two values is poor there."]}, "run_times": ["search over shapes, conformers and spins, with the learned potential OrbMol-v2, 3 runs (3 to 7 atoms): 12 to 36 s each on 4 vCPUs (AMD EPYC).", "ωB97X-D3(BJ) relaxations of a neutral species, with its vibrations, and its single points in four functionals and with spin–orbit coupling, and its ions at that structure, its Hartree–Fock orbitals and its dipole in small fields, in PySCF, 5 runs (2 to 7 atoms): 21 to 1,208 s each on 4 vCPUs (AMD EPYC).", "CCSD(T) in a quadruple-zeta basis, in PySCF, 6 runs (7 atoms): 391 to 558 s each on 16 vCPUs (AMD EPYC, Intel Xeon).", "search over the ions' shapes, conformers and spins, with the learned potential OrbMol-v2, 4 runs (3 to 7 atoms): 18 to 82 s each on 4 vCPUs (AMD EPYC).", "ωB97X-D3(BJ) relaxations of a cation, with its vibrations, and its single points in four functionals and with spin–orbit coupling, in PySCF, 5 runs (2 to 7 atoms): 17 to 838 s each on 4 vCPUs (AMD EPYC, Intel Xeon).", "ωB97X-D3(BJ) relaxations of an anion, with its vibrations, and its single points in four functionals and with spin–orbit coupling, in PySCF, 4 runs (3 to 7 atoms): 29 to 1,191 s each on 4 vCPUs (AMD EPYC).", "CCSD(T) in a quadruple-zeta basis, in PySCF, 6 runs (3 to 5 atoms): 108 to 345 s each on 8 vCPUs (AMD EPYC).", "CCSD(T) in a quadruple-zeta basis, in PySCF, 5 runs (2 to 4 atoms): 7 to 14 s each on 4 vCPUs (AMD EPYC).", "ωB97X-D3(BJ) relaxations of an anion, in PySCF (2 atoms): 14 s on 4 vCPUs (AMD EPYC)."]}